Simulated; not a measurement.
{"formula": "CdCON2H4Cl2", "space_group": "P-1", "property": "point defect", "of": {"defect": "In on Cd's site"}, "method": {"name": "r²SCAN+rVV10 supercell at one k-point, searched from several starting structures in PBEsol, corrected for its size, and set against HSE06's band edges", "program": "VASP 6.6.1, with our DFT code for the band edges and the permittivity, and pydefect 0.10.1 for the correction"}, "notes": ["Charges from +1 to −1 were calculated, in a supercell of 88 atoms whose images lie 10.4 Å apart. There, at one mean-value k-point, away from Γ, VASP relaxed eleven defect structures with PBEsol, and then, with r²SCAN+rVV10, the best at each charge that the defect held. A relaxation stops, often at its first step in the second functional, once it is predicted to gain under 4 meV more in the first or 8 meV in the second, and that gain is counted. One that runs out of steps may have up to 50 meV left. The size correction (after Kumagai and Oba) uses a static permittivity of 4.6 to 6.9 by axis.", "The remaining notes are on the crystal's structure and ground state.", "The gap in r²SCAN+rVV10 is typically 20 to 30% too narrow, by our tests."], "caution": "Some of these results are doubtful; see the notes after them.", "values": {"host_band_gap_eV": 5.25, "stable_charges": [1, -1], "further_charges_may_be_stable": true, "transition_levels": [{"charges": "+1/-1", "above_valence_band_eV": 3.44, "below_conduction_band_eV": 1.82}], "formation_energy_with_fermi_level_at_valence_band_top_eV": {"+1": -1.91, "0": 1.59, "-1": 4.97}, "formation_energy_with_fermi_level_in_mid_gap_eV": 0.72, "growth_for_these_energies": {"chemical_potentials_from_elements_at_0_K_eV": {"In": -1.36, "Cd": -0.91}, "in_equilibrium_with": ["the phases into which the crystal would decompose, in its place", "solid NH₄Cl from the Materials Project", "solid Cd(NH₃)₂Cl₂ from the Materials Project", "solid NH₄CdCl₃ from the Materials Project", "solid In(NH₃)₃Cl₃ from the Materials Project"]}, "capture_of_a_carrier": {"charge_before": -1, "captures": "hole", "zero_phonon_line_eV": 3.37, "relaxation_energy_eV": 1.29, "mean_phonon_energy_meV": 42, "huang_rhys_factor": 30.6, "classical_barrier_to_nonradiative_capture_eV": 0.84, "emission_peak_if_radiative_eV": 2.09, "emission_width_at_300_K_eV": 0.67}}, "structure": {"cell": {"a": 3.739, "b": 8.072, "c": 9.648, "alpha": 76.63, "beta": 85.81, "gamma": 83.45}, "sites": [["Cd", "2i", 0.2633, 0.3823, 0.1828], ["C", "2i", 0.3221, 0.9713, 0.3135], ["O", "2i", 0.2145, 0.1228, 0.3245], ["N", "2i", 0.2288, 0.8386, 0.4151], ["N", "2i", 0.4802, 0.0613, 0.8011], ["H", "2i", 0.0828, 0.8579, 0.5041], ["H", "2i", 0.3343, 0.7182, 0.4134], ["H", "2i", 0.3727, 0.182, 0.801], ["H", "2i", 0.3698, 0.964, 0.8697], ["Cl", "2i", 0.19, 0.695, 0.9894], ["Cl", "2i", 0.2933, 0.5015, 0.6816]], "relaxed_in": "r²SCAN+rVV10", "starting_structure": "a measured one from the Crystallography Open Database"}, "ground_state": {"method": "r²SCAN+rVV10", "program": "our DFT code", "energy_above_hull_meV_per_atom": 11, "magnetic_order": "none"}, "notes_on_the_results": {"notes": ["Aligned by the mean electrostatic potential, HSE06's valence-band top lies 0.66 eV below r²SCAN+rVV10's, and its conduction-band bottom 0.32 eV above r²SCAN+rVV10's, whose gap is 4.28 eV with the supercell's settings. Unless it is said below, a deep level stays put while those edges move, so its depth changes by that edge's shift.", "The level (+1/−1) takes more than one electron at once, but there the charge 0 lies 0.06 eV higher, so near that a negative U isn't shown.", "At a charge of +1, it has 1 O at 2.16 Å and 5 Cl at 2.48 to 2.63 Å, where Cd had 1 O at 2.24 Å and 5 Cl at 2.57 to 2.77 Å. At a charge of −1, it has 1 O at 2.42 Å, 5 Cl at 2.79 to 3.30 Å and 1 H at 2.94 Å, where Cd had 1 O at 2.24 Å, 5 Cl at 2.57 to 2.77 Å and 1 H at 3.10 Å, and lies 0.5 Å off the site, and one Cl atom has moved 0.8 Å away from the defect's site.", "By these energies the crystal can't form from Cl₂, H₂, N₂ and O₂ at 1000 K and 1 bar (−1.20 eV for Cl, −0.71 eV for H, −1.03 eV for N and −1.10 eV for O), so, of the growths that its competing phases allow, the one that needs the least of those gases is taken, whether or not it is the best. These energies put the crystal 8 meV per atom above its competing phases of other formulas, which is within the functional's error, so it is taken as level with them, which narrows the chemical potentials' range or fixes them.", "At a charge of −1 the defect can capture a hole from the valence-band top, which frees 3.37 eV. The atoms then move, by 7.3 amu^½ Å in mass-weighted distance, and give 1.29 eV to phonons, so the emission peaks at 2.09 eV. Of that relaxation, 0.31 eV is the correction for the cell's size, mostly for the ions' polarisation beyond it. The motion and its forces are only those within the cell. By the forces that set off that motion, the phonons' mean energy is 42 meV, and so the Huang–Rhys factor is 31. That makes the band 0.55 eV wide at half its height in the cold, and 0.67 eV at 300 K. The two states' parabolas cross 0.84 eV up, which is the classical barrier to capture without light. Any error in HSE06's gap passes into these energies. This capture is at the level (0/−1), 3.37 eV above the valence-band top and 1.88 eV below the conduction-band bottom. That isn't among the levels above, since the state at a charge of 0 misses being stable by 0.06 eV where it comes nearest. In that state, with one unpaired electron and 52% of the atoms' spin on one In, it has 1 O at 2.25 Å and 5 Cl at 2.64 to 2.95 Å, where Cd had 1 O at 2.24 Å and 5 Cl at 2.57 to 2.77 Å. Stiff modes rule the phonons' mean energy, so the Huang–Rhys factor is a lower bound. The hole is taken from its band's edge, though by this method it first traps itself in this crystal, by 0.77 eV, which would lower the zero-phonon line by as much. In our tests in GaN, this method's emission peaks were 0.15 to 0.9 eV too low.", "With the Fermi level less than 1.91 eV above the valence-band top, or less than 0.29 eV below the conduction-band bottom, its energy is below zero, so it would form until it had pushed the Fermi level back.", "Only the nearest neighbours are listed, so longer bonds may be left out. HSE06 often makes so wide a gap too narrow, by a few tenths of an eV or, in the widest, by over 2 eV, so levels may lie further from one edge or both than is given, and one just inside the true gap may be missed. The edges' error also passes into the formation energies of charged states, and of those with a shallow or localised carrier."], "on_the_method": {"known_error": "Twenty donors' levels were 0.15 eV from measured ones on average, but the seven deeper than 0.1 eV were 0.4 off and the worst 1.4; formation energies were 0.5 eV off for Schottky and Frenkel pairs, nearly all in halides, and a like calculation of neutral oxygen vacancies was 0.8 eV off."}}, "run_times": {"this_property": ["Our DFT code, r²SCAN single point (22 atoms, 36 k-points): 17 s on 4 vCPUs (AMD EPYC).", "Our DFT code, r²SCAN single point (22 atoms, 144 k-points): 12 s on 16 vCPUs (AMD EPYC).", "Our DFT code, r²SCAN single point with band energies, 2 runs (22 atoms, 36 k-points): 7 s (bands at 29 k-points) and 14 s (bands at 131 k-points) on 16 vCPUs (AMD EPYC).", "Our DFT code, HSE06 single point with band energies (22 atoms, 20 k-points, bands at 2 k-points): 46 s on 16 vCPUs (AMD EPYC).", "Our DFT code, r²SCAN single point with band energies (22 atoms, 96 k-points, bands at 4 k-points): 9 s on 16 vCPUs (AMD EPYC).", "Our DFT code, r²SCAN DFPT Γ-point phonons, permittivity and Born charges with their ground state (22 atoms, 36 k-points, further k-points of its own for the field's response): 41 s on 16 vCPUs (AMD EPYC).", "pydefect, finite-size charge corrections, 11 runs: 2 to 3 s each on 4 vCPUs, summing to 25 s.", "Its runs, timed or not, include those on the perfect crystal, and any on an element, but not those behind its hull of competing phases."]}}